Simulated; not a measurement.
{"material": "amorphous SiO₂/largely crystalline HfO₂ with an oxide layer of 50% La and 50% U", "family": "dipole layers between amorphous silica and largely crystalline hafnia", "design": {"dopant": "U", "codopant": "La", "share": 50}, "added_cations_1e14_per_cm2": {"La": 3.63, "U": 3.63}, "method": "Learned potentials made this structure. NEP89 quenched the two films, and PET-MAD relaxed them, and then, with every mass set to 25 u, melted the middle of the stack at 5000 K, held it at 3200 K for 4.5 ps, cooled it to 1400 K in 9 ps and then to 100 K, and relaxed it. r²SCAN at 500 eV (PAW, Γ point, dipole correction) then relaxed it for up to 12 steps, towards 0.12 eV/Å. Atoms tagged 0 stayed where the potentials put them, and those tagged 2 moved as one body. The undoped stacks' and crystalline oxides' values were calculated beforehand in the DFT code, with the same PAW files. A threshold shift is the vacuum step of a blank, which is the same stack with a layer of HfO₂, less this stack's.", "check_against_measurements": "This method missed its check: for six elements, differences between mean shifts were 0.32 V off, where 0.25 was allowed and predicting no change gives 0.44. That supports a large change's direction, and not its size. The other quantities are unchecked. No measured shift was compared for U.", "limits": "There is no silicon channel, gate metal or fixed charge, and the layer was put at the interface by hand. The potentials have no explicit long-range electrostatics. PET-MAD's energies favour large dipoles more than r²SCAN's do, so it probably exaggerates differences between layers. The slab's free faces can set its gap. The melt's height is fixed by an assumed volume for each oxide, which the added thickness mostly repeats.", "note": "This is one small glass. Its step scatters from glass to glass by 0.6 to 1.2 V, depending on the layer, so only the mean of many is a prediction. A state's shares are as the DFT code divides it among the atoms, and another division would give other shares.", "zero_of_the_shifts": "The blank only adds HfO₂ to HfO₂, which should shift nothing, yet its vacuum step lies 0.26 ± 0.05 V from that of the stack with no layer, for an unknown cause. So the zero of these shifts is unsure by about that much, and those from the blank were mostly more negative than the measured ones.", "threshold_shift_of_all_cells_V": {"mean": -0.339, "standard_error": 0.064, "cells": 125, "mean_from_the_stack_with_no_layer": -0.081}, "r2SCAN": {"vacuum_step_hafnia_less_silica_eV": -2.106, "slab_gap_eV": 1.885, "highest_filled_state_shares": {"O": 0.87, "Si": 0.03, "Hf": 0.0, "La": 0.02, "U": 0.08}, "lowest_empty_state_shares": {"O": 0.09, "Si": 0.0, "Hf": 0.0, "La": 0.0, "U": 0.9}, "threshold_shift_V": 1.222, "largest_force_left_eV_per_angstrom": 0.467, "dopants": {"La": {"effective_coordination_number": 4.71, "oxygen_bond_angstrom": 2.376, "share_of_its_oxygens_on_Si": 0.28, "share_of_its_oxygens_on_Hf": 0.5}, "U": {"effective_coordination_number": 4.84, "oxygen_bond_angstrom": 2.027, "share_of_its_oxygens_on_Si": 0.14, "share_of_its_oxygens_on_Hf": 0.57}}, "Si_O_Si_bridges": 43, "oxygens_on_one_Si": 10, "O_O_bonds": 0}, "structure_from_the_learned_potentials": {"cell_angstrom": [10.5, 10.5, 30.0], "elements": "O Si O O O O Si O O O Si O O Si O O Si Si Si O O Si O O O Si Si O Si O O O Si O O Si Si O O Si O Si O Si O O O O Si Si O O Si O O Si O O Si O O O O O O O Si O O O Si O O O Hf O O O O O Hf O O Hf O O Hf O O O Hf O O O Hf O O O Hf O Hf O O O O O O O O O O O Hf O O Hf Hf Hf O O Hf O O Hf Hf Hf Hf Hf Hf Hf O O O Hf Hf Hf O O O O O O Hf O O La La U La O U La O O O O O O O O O O O O O U O O U O", "tags": "01001000101100110111010010110011010010011000100000010010000101110110111111221222111211221221211221211122211212222211212222212122211111112111121211111111111111111111111111", "positions_angstrom": [[7.891, 5.193, 6.462], [9.384, 1.572, 10.553], [6.822, 0.282, 8.192], [1.609, 0.13, 8.142], [1.857, 1.987, 10.327], [0.536, 1.276, 6.02], [8.693, 3.921, 7.126], [8.406, 7.182, 8.163], [3.401, 9.024, 11.96], [0.491, 7.145, 8.055], [8.419, 4.964, 10.152], [7.873, 1.777, 9.994], [2.058, 3.404, 5.512], [9.74, 7.282, 9.102], [9.56, 6.151, 10.238], [7.046, 8.831, 10.014], [4.563, 2.6, 8.4], [2.219, 7.911, 11.641], [8.248, 10.072, 16.258], [6.512, 7.0, 11.847], [5.439, 8.671, 7.895], [9.883, 9.171, 11.362], [3.94, 5.146, 5.373], [1.858, 6.798, 5.782], [2.466, 4.795, 9.719], [4.308, 0.776, 6.072], [5.83, 5.825, 10.922], [0.804, 8.688, 11.964], [6.03, 9.64, 9.045], [7.02, 7.79, 5.989], [6.048, 9.502, 12.328], [4.168, 0.776, 12.68], [7.302, 1.797, 8.458], [9.877, 8.722, 9.808], [4.41, 7.724, 5.627], [0.564, 7.515, 6.459], [7.079, 8.485, 11.604], [9.622, 7.086, 5.831], [4.414, 2.258, 5.323], [2.725, 3.389, 10.565], [9.635, 0.261, 11.494], [1.221, 1.483, 8.944], [6.127, 2.892, 8.498], [3.434, 6.524, 6.109], [5.419, 4.805, 12.099], [3.928, 3.719, 7.446], [5.436, 10.142, 5.714], [4.317, 1.161, 7.663], [8.194, 6.815, 6.583], [3.628, 3.622, 5.857], [8.135, 2.38, 7.174], [2.422, 6.749, 12.712], [0.884, 2.815, 6.441], [3.536, 6.479, 7.719], [10.145, 1.291, 9.155], [1.424, 10.497, 6.52], [8.848, 4.271, 8.687], [2.868, 0.084, 5.784], [5.616, 8.594, 6.278], [9.95, 2.8, 11.375], [0.703, 9.109, 6.202], [1.751, 4.408, 15.019], [2.528, 3.676, 12.136], [4.905, 10.248, 10.096], [10.112, 3.799, 6.353], [4.115, 2.827, 9.93], [3.156, 6.231, 9.322], [1.507, 2.741, 7.957], [4.558, 6.364, 10.118], [8.601, 8.533, 12.138], [4.642, 10.086, 11.713], [2.281, 7.412, 10.077], [5.565, 8.376, 17.688], [0.879, 8.402, 18.496], [10.21, 0.549, 23.148], [8.462, 9.933, 22.861], [10.176, 0.716, 20.976], [6.71, 9.611, 24.672], [8.461, 7.21, 22.668], [8.457, 1.96, 22.661], [1.43, 7.445, 20.394], [9.696, 9.78, 17.005], [4.934, 0.77, 18.855], [4.959, 8.464, 24.25], [4.516, 10.014, 15.241], [6.895, 5.421, 9.784], [1.458, 8.466, 24.253], [1.458, 4.687, 22.863], [1.826, 9.064, 15.407], [4.959, 9.934, 22.858], [8.458, 3.211, 24.247], [10.414, 3.261, 20.723], [8.46, 4.685, 22.861], [9.191, 1.428, 18.664], [8.615, 2.068, 20.473], [3.21, 1.918, 24.617], [3.214, 7.17, 24.626], [3.093, 1.847, 15.835], [6.709, 5.798, 23.152], [4.834, 6.018, 19.054], [10.17, 4.811, 19.345], [8.184, 4.527, 11.721], [4.957, 4.686, 22.862], [6.706, 7.17, 24.62], [6.708, 1.919, 24.615], [3.146, 5.949, 21.048], [0.354, 2.039, 15.975], [4.955, 7.211, 22.666], [3.219, 0.794, 21.041], [4.957, 1.96, 22.661], [10.205, 1.917, 24.62], [1.458, 9.935, 22.86], [3.208, 0.549, 23.146], [1.456, 7.213, 22.671], [3.273, 3.251, 20.614], [8.402, 7.596, 20.556], [8.46, 8.463, 24.252], [10.175, 9.966, 19.077], [3.208, 9.612, 24.673], [1.455, 1.962, 22.663], [4.958, 3.211, 24.247], [10.211, 9.61, 24.676], [10.206, 7.168, 24.629], [1.898, 3.29, 16.599], [10.208, 5.801, 23.155], [6.296, 9.743, 18.86], [1.457, 3.213, 24.249], [6.711, 0.548, 23.145], [3.208, 5.801, 23.154], [6.352, 7.336, 16.17], [3.171, 8.441, 20.32], [1.517, 5.893, 18.995], [6.754, 6.043, 20.926], [4.738, 7.32, 20.596], [4.931, 1.938, 20.502], [6.774, 5.112, 19.03], [6.708, 4.359, 24.675], [10.226, 8.594, 20.712], [8.256, 3.85, 19.666], [10.258, 6.042, 21.026], [1.407, 0.656, 18.972], [10.208, 4.358, 24.677], [3.247, 4.727, 19.232], [3.207, 4.359, 24.677], [8.27, 9.226, 19.231], [0.452, 2.958, 13.323], [0.396, 7.864, 16.397], [2.974, 0.027, 14.396], [3.627, 5.185, 13.683], [6.909, 5.816, 17.17], [7.231, 4.815, 13.715], [5.201, 2.089, 16.852], [6.075, 3.477, 14.284], [3.666, 4.0, 17.35], [5.542, 3.447, 19.326], [5.521, 6.301, 14.717], [7.063, 0.182, 17.221], [1.546, 3.378, 18.738], [6.339, 8.563, 20.543], [7.872, 8.592, 15.697], [6.799, 1.09, 20.863], [7.291, 3.158, 17.022], [10.076, 4.251, 17.332], [8.473, 0.85, 15.296], [1.478, 0.776, 13.61], [9.045, 2.579, 16.499], [8.327, 6.198, 14.086], [8.677, 6.318, 19.044], [1.54, 1.945, 20.411], [8.962, 3.538, 14.62]]}, "structure_after_r2SCAN": {"cell_angstrom": [10.5, 10.5, 30.0], "elements": "O Si O O O O Si O O O Si O O Si O O Si Si Si O O Si O O O Si Si O Si O O O Si O O Si Si O O Si O Si O Si O O O O Si Si O O Si O O Si O O Si O O O O O O O Si O O O Si O O O Hf O O O O O Hf O O Hf O O Hf O O O Hf O O O Hf O O O Hf O Hf O O O O O O O O O O O Hf O O Hf Hf Hf O O Hf O O Hf Hf Hf Hf Hf Hf Hf O O O Hf Hf Hf O O O O O O Hf O O La La U La O U La O O O O O O O O O O O O O U O O U O", "tags": "01001000101100110111010010110011010010011000100000010010000101110110111111221222111211221221211221211122211212222211212222212122211111112111121211111111111111111111111111", "positions_angstrom": [[7.891, 5.193, 6.462], [9.367, 1.54, 10.505], [6.822, 0.282, 8.192], [1.609, 0.13, 8.142], [1.837, 2.01, 10.332], [0.536, 1.276, 6.02], [8.693, 3.921, 7.126], [8.406, 7.182, 8.163], [3.395, 9.094, 11.916], [0.491, 7.145, 8.055], [8.438, 4.982, 10.11], [7.852, 1.753, 9.995], [2.058, 3.404, 5.512], [9.74, 7.282, 9.102], [9.59, 6.148, 10.238], [7.06, 8.853, 10.009], [4.563, 2.6, 8.4], [2.245, 7.929, 11.654], [8.662, 9.913, 15.694], [6.499, 7.018, 11.804], [5.439, 8.671, 7.895], [9.893, 9.168, 11.356], [3.94, 5.146, 5.373], [1.858, 6.798, 5.782], [2.43, 4.808, 9.664], [4.308, 0.776, 6.072], [5.859, 5.83, 10.877], [0.796, 8.645, 11.967], [6.03, 9.64, 9.045], [7.02, 7.79, 5.989], [6.033, 9.516, 12.301], [4.229, 0.891, 12.481], [7.302, 1.797, 8.458], [9.874, 8.722, 9.804], [4.41, 7.724, 5.627], [0.564, 7.515, 6.459], [7.083, 8.504, 11.593], [9.622, 7.086, 5.831], [4.414, 2.258, 5.323], [2.718, 3.415, 10.498], [9.659, 0.265, 11.475], [1.221, 1.483, 8.944], [6.127, 2.892, 8.498], [3.434, 6.524, 6.109], [5.528, 4.743, 12.026], [3.928, 3.719, 7.446], [5.436, 10.142, 5.714], [4.317, 1.161, 7.663], [8.194, 6.815, 6.583], [3.628, 3.622, 5.857], [8.135, 2.38, 7.174], [2.508, 6.789, 12.739], [0.884, 2.815, 6.441], [3.536, 6.479, 7.719], [10.14, 1.271, 9.119], [1.424, 10.497, 6.52], [8.848, 4.271, 8.687], [2.868, 0.084, 5.784], [5.616, 8.594, 6.278], [9.92, 2.827, 11.248], [0.703, 9.109, 6.202], [1.755, 5.007, 15.039], [2.544, 3.729, 12.066], [4.888, 10.254, 10.033], [10.112, 3.799, 6.353], [4.11, 2.834, 9.923], [3.146, 6.244, 9.306], [1.507, 2.741, 7.957], [4.544, 6.313, 10.119], [8.604, 8.539, 12.127], [4.659, 10.111, 11.631], [2.302, 7.423, 10.094], [6.046, 8.291, 17.328], [1.374, 8.092, 17.88], [10.713, 0.309, 22.584], [8.965, 9.693, 22.297], [10.685, 0.453, 20.394], [7.213, 9.371, 24.108], [8.964, 6.969, 22.105], [8.96, 1.719, 22.097], [1.924, 7.21, 19.796], [10.06, 9.412, 16.408], [5.388, 0.71, 18.291], [5.462, 8.223, 23.686], [4.606, 10.485, 15.164], [6.928, 5.463, 9.742], [1.962, 8.225, 23.689], [1.961, 4.446, 22.299], [2.268, 8.966, 14.954], [5.462, 9.694, 22.294], [8.962, 2.97, 23.683], [10.841, 3.005, 20.29], [8.963, 4.444, 22.297], [9.732, 1.231, 18.123], [9.101, 1.814, 19.95], [3.713, 1.678, 24.053], [3.717, 6.929, 24.062], [3.131, 2.244, 15.089], [7.212, 5.558, 22.588], [5.334, 5.885, 18.454], [10.609, 4.577, 18.96], [8.204, 4.523, 11.673], [5.46, 4.446, 22.298], [7.209, 6.93, 24.056], [7.211, 1.678, 24.051], [3.69, 5.741, 20.489], [0.634, 2.046, 15.574], [5.458, 6.97, 22.102], [3.709, 0.548, 20.473], [5.46, 1.72, 22.097], [10.709, 1.677, 24.056], [1.962, 9.695, 22.296], [3.712, 0.309, 22.582], [1.959, 6.972, 22.107], [3.658, 2.997, 20.154], [8.834, 7.434, 20.017], [8.964, 8.222, 23.688], [10.683, 9.645, 18.408], [3.711, 9.371, 24.109], [1.959, 1.722, 22.099], [5.461, 2.97, 23.683], [10.714, 9.369, 24.112], [10.71, 6.927, 24.065], [1.995, 3.494, 16.279], [10.712, 5.56, 22.591], [6.81, 9.723, 18.4], [1.96, 2.972, 23.685], [7.214, 0.307, 22.581], [3.711, 5.56, 22.59], [6.724, 7.249, 15.776], [3.633, 8.228, 19.792], [1.975, 5.601, 18.464], [7.211, 5.854, 20.368], [5.263, 7.174, 20.01], [5.368, 1.77, 19.964], [7.248, 4.905, 18.44], [7.211, 4.118, 24.111], [10.73, 8.349, 20.092], [8.667, 3.589, 19.2], [10.788, 5.824, 20.519], [1.903, 0.399, 18.379], [10.711, 4.118, 24.113], [3.821, 4.52, 18.786], [3.71, 4.118, 24.113], [8.76, 9.079, 18.731], [0.541, 2.88, 13.079], [0.972, 7.408, 15.729], [3.026, 0.206, 14.182], [3.731, 5.112, 13.604], [7.446, 5.687, 16.616], [7.291, 4.734, 13.617], [5.355, 2.076, 16.209], [6.109, 3.376, 14.248], [3.936, 3.952, 16.84], [5.797, 3.414, 18.9], [5.656, 6.198, 14.506], [7.628, 0.118, 16.768], [1.943, 3.127, 18.327], [6.844, 8.427, 20.052], [7.987, 8.617, 15.057], [7.26, 0.86, 20.256], [7.529, 3.034, 16.803], [10.428, 4.06, 16.961], [8.968, 0.74, 14.8], [1.491, 0.696, 13.27], [9.278, 2.383, 16.209], [8.359, 6.168, 13.978], [9.128, 6.084, 18.58], [1.986, 1.66, 19.856], [9.042, 3.47, 14.45]]}, "run_times": ["melt and quench of 2 cells with the learned potential PET-MAD, 64 runs (170 atoms): 2,102 to 7,234 s each on 4 vCPUs (AMD EPYC, Intel Xeon).", "r²SCAN relaxation, 128 runs (170 atoms): 391 to 4,549 s each on 16 vCPUs (AMD EPYC, Intel Xeon).", "HSE06 single point, 4 runs (170 atoms): 601 to 2,364 s each on 16 vCPUs (AMD EPYC, Intel Xeon)."]}